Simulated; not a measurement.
{"formula": "TlS", "space_group": "I4/mcm", "property": "relaxed structure and ground state", "method": {"name": "r²SCAN", "program": "VASP 6.6.1", "in_general": "The crystal is relaxed with density functional theory in VASP, a plane-wave PAW code, using r²SCAN, a meta-GGA functional, with spin. DFT starts from a learned potential's guess (PET-MAD or PET-OMat) where that lies near the starting structure, and from the starting structure too where the guess goes far. A few collinear magnetic orders are tried wherever a moment survives, and the relaxation keeps the starting symmetry unless such an order lowers it. All this is at 0 K, for perfectly ordered crystals, without zero-point energy, spin–orbit coupling, a Hubbard U or long-range dispersion forces. VASP gives the energies, forces and stresses, and our own optimiser moves the atoms and the cell, with the stress corrected for the finite cutoff.", "caveats": ["Spin–orbit coupling, which is left out, may narrow or close this gap. In our tests on 202 insulators with thallium, pooled over methods from PBE and r²SCAN to hybrids and G₀W₀, it took 0.15 eV off the gap in the median, and up to 1.0."]}, "values": {"volume_Å3_per_atom": 26.75, "density_g_per_cm3": 7.34, "formation_energy_eV_per_atom": -0.325, "cohesive_energy_eV_per_atom": 2.83, "band_gap_eV": 0.83, "least_direct_gap_eV": 1.32, "magnetic_order": "none"}, "structure": {"cell": {"a": 7.876, "c": 6.901}, "sites": [["Tl", "4a", 0, 0, 0.25], ["Tl", "4b", 0, 0.5, 0.25], ["S", "8h", 0.1715, 0.6715, 0]], "relaxed_in": "r²SCAN", "starting_structure": "a measured one from the Crystallography Open Database", "before_relaxation": {"space_group": "I4/mcm", "cell": {"a": 7.786, "c": 6.8}, "sites": [["Tl", "4a", 0, 0, 0.25], ["Tl", "4b", 0, 0.5, 0.25], ["S", "8h", 0.179, 0.679, 0]]}}, "measured": ["Measured at an unlisted temperature: a = 7.786 Å and c = 6.800 Å (Hahn and Klingler, Zeitschrift für anorganische und allgemeine Chemie 260, 110, 1949; COD 1538054). The relaxed volume is 3.9% larger. In the measured cell, the relaxed fractional coordinates put every atom within 0.09 Å of its measured place."], "notes_on_the_results": {"notes": ["Relaxed TlS: space group I4/mcm, 8 atoms in the primitive cell, 26.75 Å³ per atom, 7.34 g/cm³", "Neighbours: Tl1 has 8 S at 3.39 Å and 2 Tl at 3.45 Å [TlS₈ square antiprism]. Tl2 has 4 S at 2.57 Å [TlS₄ tetrahedron, angles 96 to 117°]. S has 6 Tl (2 at 2.57 and 4 at 3.39 Å, the nearest two 84° apart).", "Formation energy: −0.325 eV per atom, from hcp Tl (space group P6_3/mmc) and orthorhombic S₈ (space group Fddd).", "Magnetism: no moments survive from a start with parallel spins.", "Band gap (r²SCAN): 0.83 eV, indirect, from the zone-boundary point k = (1, 0, 0) to a point near k = (0.5, 0.5, 0.25). The least direct gap is 1.32 eV, at a point near k = (1, 0, 0.08). Spin–orbit coupling, which is left out, may narrow or close this gap. In our tests on 202 insulators with thallium, pooled over methods from PBE and r²SCAN to hybrids and G₀W₀, it took 0.15 eV off the gap in the median, and up to 1.0. Here k is in the reciprocal axes of the conventional cell."]}, "run_times": {"this_calculation": ["VASP, r²SCAN single point (8 atoms, 3×3×3 k-mesh, spin-polarised, light settings): 85 s on 4 vCPUs (Intel Xeon).", "The learned potential PET-OMat, finite-difference Hessian to precondition DFT's relaxation, 2 runs (8 atoms): 12 s each on 4 vCPUs.", "VASP, r²SCAN relaxation (8 atoms, 3×3×3 k-mesh, 3 steps): 3.2 min on 4 vCPUs (Intel Xeon).", "VASP, r²SCAN relaxation (8 atoms, 5×5×5 k-mesh, 3 steps): 2.8 min on 16 vCPUs (Intel Xeon).", "VASP, r²SCAN single point with band energies (8 atoms, 45 k-points, bands at 60 k-points): 3.6 min on 4 vCPUs (Intel Xeon).", "Together these used 80 vCPU-minutes."]}}